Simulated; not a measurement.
{"formula": "HoTaO4", "space_group": "P2/c", "property": "band gap", "method": {"name": "HSE06, without phonons or spin–orbit coupling, but for the values that name the coupling", "program": "our DFT code"}, "notes": ["HSE06's band edges were sought on its k-mesh, at points where the ground state's bands lie at or near their edges, and where its own levels pointed to a narrower gap. So a place that symmetry doesn't fix is usually taken from those bands, and is only rough.", "Real 4f levels can lie within the gap, and absorb light below it.", "Coordinates of k are in the reciprocal axes of the conventional cell.", "The remaining notes are on the crystal's structure and ground state.", "Ho is calculated as trivalent, with its 4f electrons held in the core, so their moment and levels are left out. Its PAW file is pslibrary's, regenerated with an added f projector that was set by agreement with VASP.", "The ground state's values with spin–orbit coupling are our DFT code's without it, plus the changes that VASP finds in r²SCAN, since our DFT code can't add it with our PAW files that hold 4f electrons in the core."], "values": {"band_gap_eV": 5.7, "gap_type": "indirect", "valence_top_at": "Γ", "conduction_bottom_at": "near k = (0.34, 0.5, 0.35)", "least_direct_gap_eV": 6.13, "least_direct_gap_at": "near k = (0.23, 0.25, 0.24)", "band_gap_with_spin_orbit_eV": 5.64, "least_direct_gap_with_spin_orbit_eV": 6.05}, "structure": {"cell": {"a": 5.092, "b": 5.421, "c": 5.284, "beta": 96.42}, "sites": [["Ho", "2e", 0, 0.2347, 0.25], ["Ta", "2f", 0.5, 0.6968, 0.25], ["O", "4g", 0.2502, 0.0811, 0.5975], ["O", "4g", 0.2663, 0.4378, 0.9907]], "relaxed_in": "r²SCAN", "starting_structure": "a calculated one from the Materials Project"}, "ground_state": {"method": "r²SCAN", "program": "our DFT code", "energy_above_hull_meV_per_atom": 0, "band_gap_eV": 4.58, "band_gap_with_spin_orbit_eV": 4.53, "magnetic_order_without_4f_moments": "none"}, "notes_on_the_results": {"notes": ["The gap with spin–orbit coupling is HSE06's, less the 0.06 eV that the coupling takes from the gap in VASP's r²SCAN on this structure. That is only an estimate. The least direct gap with it is estimated in the same way. The coupling can't be added in our DFT code, since our PAW files with 4f electrons in the core are only scalar-relativistic."], "on_the_method": {"known_error": "In our tests on 35 oxides of early transition metals to which it gave over 4 eV, HSE06's gap was always wider than the measured one, mostly an edge of absorption, by 1.0 eV on average."}}, "run_times": {"this_property": ["Our DFT code, HSE06 single point with band energies (12 atoms, 40 k-points, bands at 9 k-points): 70 s on 16 vCPUs (AMD EPYC)."]}}